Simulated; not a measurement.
{"material": "amorphous SiO₂/largely crystalline HfO₂ with an oxide layer of 50% Al and 50% Ti, at 3.6×10¹⁴ cations/cm²", "family": "thinner and thicker dipole layers between amorphous silica and largely crystalline hafnia", "design": {"dopant": "Al", "codopant": "Ti", "share": 50, "cations": 4}, "added_cations_1e14_per_cm2": {"Al": 1.81, "Ti": 1.81}, "method": "Learned potentials made this structure. NEP89 quenched the two films, and PET-MAD relaxed them, and then, with every mass set to 25 u, melted the middle of the stack at 5000 K, held it at 3200 K for 4.5 ps, cooled it to 1400 K in 9 ps and then to 100 K, and relaxed it. r²SCAN at 500 eV (PAW, Γ point, dipole correction) then relaxed it for up to 12 steps, towards 0.12 eV/Å. Atoms tagged 0 stayed where the potentials put them, and those tagged 2 moved as one body. The undoped stacks' and crystalline oxides' values were calculated beforehand in the DFT code, with the same PAW files. A threshold shift is the vacuum step of a blank, which is the same stack with a layer of HfO₂, less this stack's. The blank's layer has as many cations as this one. What HSE06 adds to the blank is taken from a blank with eight. No cell was tested for whether bonds still join the silica to the hafnia.", "check_against_measurements": "At this dose the method failed its check. With La, Al and Y, mean shifts from the blank were 0.165 V off, where predicting no shift gives 0.166, though the three came out in the measured order. From the stack with no layer, which wasn't the check's zero, they were 0.05 V off. The measured values were interpolated or scaled from other doses, and the other elements and quantities are unchecked at this one. Measured with Al alone, in other stacks: +40 mV for each 10¹⁴/cm² (Suarez-Segovia et al., IEEE Electron Device Letters), and +0.12 V for 0.56 nm of its oxide (Zheng et al., IEEE Transactions on Electron Devices, 2022). Measured with Ti alone, in other stacks: about +0.25 V for 1 nm of its oxide (Maeng et al., Applied Physics Letters 96, 082905, 2010).", "limits": "There is no silicon channel, gate metal or fixed charge, and the layer was put at the interface by hand. The potentials have no explicit long-range electrostatics. PET-MAD's energies favour large dipoles more than r²SCAN's do, so it probably exaggerates differences between layers. The slab's free faces can set its gap. The melt's height is fixed by an assumed volume for each oxide, which the added thickness mostly repeats.", "note": "This is one small glass. Its step scatters from glass to glass by 0.6 to 1.2 V, depending on the layer, so only the mean of many is a prediction. A state's shares are as the DFT code divides it among the atoms, and another division would give other shares.", "zero_of_the_shifts": "The blank only adds HfO₂ to HfO₂, which should shift nothing, yet its vacuum step lies 0.21 ± 0.05 V from that of the stack with no layer, for an unknown cause. So the zero of these shifts is unsure by about that much, and those from the blank were mostly more negative than the measured ones.", "threshold_shift_of_all_cells_V": {"mean": 0.027, "standard_error": 0.071, "cells": 127, "mean_from_the_stack_with_no_layer": 0.244}, "r2SCAN": {"vacuum_step_hafnia_less_silica_eV": -0.054, "slab_gap_eV": 3.193, "highest_filled_state_shares": {"O": 0.96, "Si": 0.0, "Hf": 0.04, "Al": 0.0, "Ti": 0.0}, "lowest_empty_state_shares": {"O": 0.21, "Si": 0.01, "Hf": 0.03, "Al": 0.0, "Ti": 0.75}, "threshold_shift_V": -1.321, "largest_force_left_eV_per_angstrom": 0.112, "dopants": {"Al": {"effective_coordination_number": 3.9, "oxygen_bond_angstrom": 1.758, "share_of_its_oxygens_on_Si": 0.25, "share_of_its_oxygens_on_Hf": 0.62}, "Ti": {"effective_coordination_number": 4.23, "oxygen_bond_angstrom": 1.863, "share_of_its_oxygens_on_Si": 0.44, "share_of_its_oxygens_on_Hf": 0.44}}, "Si_O_Si_bridges": 42, "oxygens_on_one_Si": 11, "O_O_bonds": 0}, "structure_from_the_learned_potentials": {"cell_angstrom": [10.5, 10.5, 28.0], "elements": "O O O O Si O O Si O O O Si O O Si O O Si O O O O O O O O O O Si O Si O Si O O Si O Si O O O O Si O Si O O Si O O Si Si Si O O Si O O O O O Si Si O Si Si O Si Si Si O O O O O O O O O O Hf Hf Hf Hf Hf O Hf O O Hf Hf O O O O O O O O Hf O O O Hf Hf O Hf O O Hf Hf O Hf O O Hf O O O O O O Hf O O Hf Hf Hf O O Hf Hf Hf O Hf O O O O O O O O O O Al O Ti O O O O Ti O Al", "tags": "01000010101100001000110010110110011101110110101010101000111111100011011021212121222121112212122222112212122111122221211112211211211122221111122111111111111", "positions_angstrom": [[1.927, 1.31, 7.866], [7.46, 0.084, 12.494], [3.949, 4.829, 6.094], [0.362, 1.265, 5.745], [1.901, 1.433, 6.233], [4.692, 8.739, 5.61], [7.114, 6.197, 12.567], [2.369, 4.428, 6.224], [0.563, 1.572, 12.881], [0.579, 6.617, 7.668], [1.077, 10.406, 9.873], [8.142, 6.1, 11.343], [9.398, 4.539, 7.445], [5.057, 4.369, 8.295], [8.849, 8.543, 6.29], [2.846, 0.21, 5.718], [2.037, 9.488, 14.337], [0.757, 1.27, 8.982], [10.086, 7.746, 5.569], [2.122, 8.178, 6.089], [9.12, 1.636, 11.09], [1.707, 5.783, 12.017], [7.41, 8.107, 5.657], [7.438, 3.297, 8.671], [5.738, 4.228, 10.722], [5.612, 6.641, 6.904], [4.817, 7.883, 9.68], [2.286, 8.008, 10.229], [5.364, 5.053, 6.864], [10.452, 3.853, 12.062], [4.429, 4.233, 9.745], [6.166, 9.104, 7.728], [8.04, 3.655, 7.194], [4.05, 2.619, 9.869], [0.235, 5.128, 9.776], [8.696, 8.397, 9.468], [9.86, 1.13, 8.177], [0.736, 8.743, 13.784], [9.386, 6.975, 16.33], [0.83, 2.394, 10.135], [2.357, 2.89, 5.671], [8.07, 9.872, 9.977], [7.239, 5.68, 14.127], [6.804, 4.389, 6.383], [0.032, 2.328, 11.567], [1.598, 4.3, 7.68], [4.638, 1.569, 12.188], [5.981, 8.136, 6.421], [6.703, 1.84, 10.601], [1.528, 5.65, 5.47], [4.946, 1.47, 10.621], [9.491, 1.085, 6.59], [7.103, 3.523, 10.208], [8.904, 10.156, 6.138], [3.611, 9.394, 7.916], [0.962, 7.053, 6.151], [3.508, 5.531, 9.977], [10.193, 8.257, 9.98], [7.826, 7.18, 10.148], [0.753, 9.001, 12.177], [8.18, 4.521, 10.82], [7.912, 0.577, 11.063], [3.617, 7.114, 10.499], [8.875, 8.168, 7.864], [4.966, 9.235, 8.807], [0.256, 5.11, 8.183], [4.042, 7.063, 12.044], [0.338, 5.298, 11.398], [3.306, 9.262, 6.317], [1.006, 8.945, 10.589], [5.013, 0.058, 9.825], [8.444, 2.309, 6.37], [2.564, 6.619, 22.468], [1.344, 2.752, 17.886], [2.56, 1.369, 22.471], [2.914, 1.872, 14.687], [6.061, 9.059, 22.527], [9.725, 5.918, 18.877], [4.309, 1.409, 20.517], [4.009, 4.758, 16.909], [9.562, 5.248, 20.997], [4.312, 2.662, 22.101], [0.813, 7.911, 22.099], [9.442, 8.939, 16.523], [7.81, 7.912, 22.098], [2.419, 5.376, 18.859], [0.928, 0.893, 18.256], [7.106, 2.173, 17.503], [7.811, 1.412, 20.516], [0.812, 2.661, 22.1], [6.995, 0.062, 14.461], [2.562, 9.059, 22.53], [9.541, 0.37, 18.75], [0.813, 4.133, 20.711], [0.808, 1.41, 20.515], [2.562, 3.81, 22.528], [9.56, 6.616, 22.469], [7.809, 6.661, 20.514], [9.657, 6.328, 11.825], [2.111, 4.354, 17.071], [6.06, 6.618, 22.469], [9.562, 3.807, 22.522], [3.777, 6.929, 14.729], [2.564, 10.498, 21.002], [4.523, 2.7, 13.843], [6.061, 1.369, 22.471], [6.062, 5.248, 20.998], [5.031, 7.783, 17.15], [8.04, 8.462, 17.911], [7.602, 0.471, 18.184], [4.318, 6.218, 18.267], [7.811, 9.384, 20.711], [6.062, 10.498, 21.001], [9.562, 9.056, 22.522], [6.062, 3.81, 22.526], [7.959, 6.427, 18.159], [4.31, 6.659, 20.512], [8.846, 5.335, 14.378], [6.681, 6.811, 15.096], [2.924, 7.842, 18.56], [3.766, 10.312, 16.515], [4.311, 4.132, 20.711], [4.311, 7.91, 22.099], [5.886, 10.262, 18.849], [7.896, 4.838, 16.936], [7.812, 2.662, 22.099], [0.484, 2.249, 14.754], [7.49, 3.274, 15.913], [4.312, 9.382, 20.712], [6.446, 4.239, 14.352], [1.003, 7.116, 18.484], [4.136, 9.455, 18.166], [9.563, 10.497, 20.999], [0.816, 9.384, 20.712], [2.562, 5.247, 20.999], [7.811, 4.134, 20.71], [6.13, 5.686, 18.866], [3.731, 4.414, 13.391], [1.171, 6.1, 16.758], [9.09, 2.388, 15.124], [6.079, 1.77, 14.822], [9.562, 1.365, 22.472], [0.811, 6.658, 20.514], [2.567, 0.055, 18.912], [9.853, 9.208, 14.517], [5.217, 7.727, 15.347], [5.648, 9.286, 14.66], [3.101, 6.124, 13.299], [8.001, 10.433, 16.214], [0.968, 0.79, 16.125], [0.864, 7.101, 14.158], [0.534, 8.924, 17.691], [10.403, 5.928, 15.207], [0.931, 4.152, 15.247], [2.577, 0.232, 15.374]]}, "structure_after_r2SCAN": {"cell_angstrom": [10.5, 10.5, 28.0], "elements": "O O O O Si O O Si O O O Si O O Si O O Si O O O O O O O O O O Si O Si O Si O O Si O Si O O O O Si O Si O O Si O O Si Si Si O O Si O O O O O Si Si O Si Si O Si Si Si O O O O O O O O O O Hf Hf Hf Hf Hf O Hf O O Hf Hf O O O O O O O O Hf O O O Hf Hf O Hf O O Hf Hf O Hf O O Hf O O O O O O Hf O O Hf Hf Hf O O Hf Hf Hf O Hf O O O O O O O O O O Al O Ti O O O O Ti O Al", "tags": "01000010101100001000110010110110011101110110101010101000111111100011011021212121222121112212122222112212122111122221211112211211211122221111122111111111111", "positions_angstrom": [[1.927, 1.31, 7.866], [7.534, 0.066, 12.439], [3.949, 4.829, 6.094], [0.362, 1.265, 5.745], [1.901, 1.433, 6.233], [4.692, 8.739, 5.61], [7.11, 6.172, 12.532], [2.369, 4.428, 6.224], [0.658, 1.527, 12.778], [0.579, 6.617, 7.668], [1.078, 10.413, 9.868], [8.156, 6.097, 11.324], [9.398, 4.539, 7.445], [5.057, 4.369, 8.295], [8.849, 8.543, 6.29], [2.846, 0.21, 5.718], [2.111, 9.414, 14.236], [0.757, 1.27, 8.982], [10.086, 7.746, 5.569], [2.122, 8.178, 6.089], [9.147, 1.656, 11.04], [1.735, 5.734, 11.958], [7.41, 8.107, 5.657], [7.438, 3.297, 8.671], [5.753, 4.221, 10.722], [5.612, 6.641, 6.904], [4.827, 7.88, 9.671], [2.303, 8.005, 10.193], [5.364, 5.053, 6.864], [10.448, 3.838, 12.039], [4.442, 4.229, 9.752], [6.166, 9.104, 7.728], [8.04, 3.655, 7.194], [4.069, 2.614, 9.867], [0.22, 5.124, 9.766], [8.712, 8.403, 9.463], [9.86, 1.13, 8.177], [0.776, 8.692, 13.736], [9.422, 6.91, 16.14], [0.856, 2.425, 10.092], [2.357, 2.89, 5.671], [8.094, 9.889, 9.917], [7.264, 5.55, 14.051], [6.804, 4.389, 6.383], [0.066, 2.327, 11.526], [1.598, 4.3, 7.68], [4.685, 1.555, 12.18], [5.981, 8.136, 6.421], [6.725, 1.835, 10.578], [1.528, 5.65, 5.47], [4.966, 1.464, 10.615], [9.491, 1.085, 6.59], [7.116, 3.519, 10.207], [8.904, 10.156, 6.138], [3.611, 9.394, 7.916], [0.962, 7.053, 6.151], [3.527, 5.533, 9.962], [10.216, 8.252, 9.94], [7.844, 7.185, 10.136], [0.76, 8.973, 12.134], [8.196, 4.521, 10.798], [7.953, 0.583, 11.016], [3.626, 7.11, 10.493], [8.875, 8.168, 7.864], [4.966, 9.235, 8.807], [0.256, 5.11, 8.183], [4.043, 7.065, 12.038], [0.339, 5.283, 11.387], [3.306, 9.262, 6.317], [1.023, 8.937, 10.558], [5.032, 0.057, 9.812], [8.444, 2.309, 6.37], [2.649, 6.464, 22.304], [1.401, 2.644, 17.71], [2.645, 1.214, 22.306], [3.004, 1.816, 14.652], [6.146, 8.904, 22.362], [9.807, 5.77, 18.711], [4.394, 1.254, 20.352], [4.079, 4.65, 16.711], [9.647, 5.092, 20.832], [4.397, 2.507, 21.936], [0.898, 7.756, 21.934], [9.485, 8.869, 16.494], [7.896, 7.756, 21.934], [2.501, 5.228, 18.688], [1.019, 0.784, 18.138], [7.175, 2.159, 17.416], [7.896, 1.256, 20.351], [0.897, 2.506, 21.935], [7.085, -0.039, 14.402], [2.647, 8.904, 22.366], [9.63, 0.216, 18.565], [0.898, 3.978, 20.546], [0.893, 1.255, 20.35], [2.647, 3.655, 22.364], [9.646, 6.46, 22.304], [7.894, 6.506, 20.349], [9.671, 6.327, 11.811], [2.183, 4.235, 16.899], [6.145, 6.463, 22.304], [9.647, 3.652, 22.357], [3.79, 6.881, 14.702], [2.649, 10.342, 20.837], [4.619, 2.692, 13.837], [6.146, 1.214, 22.306], [6.147, 5.093, 20.833], [5.142, 7.668, 17.058], [8.12, 8.283, 17.826], [7.666, 0.486, 18.126], [4.402, 6.076, 18.114], [7.896, 9.229, 20.546], [6.147, 10.343, 20.836], [9.647, 8.9, 22.357], [6.147, 3.654, 22.361], [8.036, 6.278, 18.023], [4.395, 6.504, 20.347], [8.862, 5.18, 14.251], [6.685, 6.605, 15.084], [3.011, 7.698, 18.406], [3.901, 10.16, 16.362], [4.396, 3.977, 20.547], [4.396, 7.755, 21.934], [5.977, 10.152, 18.692], [8.058, 4.693, 16.774], [7.897, 2.507, 21.935], [0.598, 2.132, 14.676], [7.604, 3.145, 15.773], [4.397, 9.227, 20.547], [6.474, 4.096, 14.218], [1.095, 6.982, 18.349], [4.234, 9.325, 18.034], [9.648, 10.342, 20.834], [0.901, 9.229, 20.548], [2.647, 5.092, 20.834], [7.896, 3.979, 20.545], [6.208, 5.519, 18.697], [3.78, 4.385, 13.334], [1.192, 5.958, 16.614], [9.194, 2.218, 15.022], [6.149, 1.651, 14.767], [9.647, 1.21, 22.307], [0.896, 6.503, 20.35], [2.657, -0.075, 18.744], [9.902, 9.172, 14.463], [5.282, 7.622, 15.265], [5.794, 9.122, 14.516], [3.111, 6.081, 13.275], [8.034, 10.345, 16.178], [1.071, 0.649, 16.03], [0.898, 7.045, 14.074], [0.621, 8.774, 17.579], [10.426, 5.83, 15.09], [0.993, 4.044, 15.093], [2.679, 0.14, 15.284]]}, "run_times": ["melt and quench of 2 cells with the learned potential PET-MAD, 64 runs (155 atoms): 1,878 to 4,129 s each on 4 vCPUs (AMD EPYC, Intel Xeon).", "r²SCAN relaxation, 128 runs (155 atoms): 105 to 705 s each on 16 vCPUs (AMD EPYC, Intel Xeon).", "HSE06 single point, 4 runs (155 atoms): 358 to 824 s each on 16 vCPUs (AMD EPYC, Intel Xeon)."]}